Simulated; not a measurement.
{"property": "adsorption energy", "adsorbate": "FNO", "adsorbate_name": "nitrosyl fluoride", "adsorbate_formula": "FNO", "surface": "α-cristobalite SiO₂(101) with 4.9 single silanols per nm²", "series": ["Adsorption of fluorinating gases on α-cristobalite SiO₂(101) with 4.9 single silanols per nm², changing the gas", "Adsorption of FNO on the metals, nitrides and oxides that meet in selective deposition, changing the surface"], "definition": "The energy of the slab with one adsorbate, less those of the relaxed clean slab and the free adsorbate, so that a negative one means binding. It has no zero-point, thermal or spin–orbit term.", "method": "Plane-wave PAW DFT in our DFT code, with a dipole correction and Gaussian smearing of 0.01 eV, extrapolated to none. r²SCAN+rVV10 relaxed the slabs at a cutoff of 570 eV with the Γ point. rev-vdW-DF2, RPBE-D3, HSE06-D3 and ωB97M-V are self-consistent single points on those structures, at 510 eV (570 for ωB97M-V). D3 is the dftd3 library's, with zero damping for RPBE and Becke–Johnson damping for HSE06. VASP 6.6.1 repeated the main single points at 600 eV, from two starts of the spins and with a free moment. The free adsorbate is in a box, at Γ. Our DFT code's cutoffs are the middle of a smooth edge, and its single points have its search for lower electronic states. The slab's runs have no spin, and that with the adsorbate was tested for a magnetic state.", "slab": "The slab was cut from the bulk crystal, with two sheets of tetrahedra. Its lowest layers are held at the bulk's places, and their cut bonds are capped with H. Its top was annealed with the learned potential PET-MAD-S 1.6, and r²SCAN+rVV10 then chose among several forms. Its cell has 64 O, 32 Si and 16 H, and one adsorbate on one side, which is 0.61 per nm².", "search": "The learned potential PET-MAD with D3 proposed poses from 80 starts and 24 further moves. DFT took a few steps in 10 trials, and went on to relax 4. The search was for the whole molecule, and didn't look for its reactions, whose products may lie much lower. Starts were put in contact, so a barrier may lie between the gas and a structure here.", "known_errors": "Against 14 measured energies of small molecules on hydroxylated silica, r²SCAN+rVV10 failed our check. It missed them by 0.51 eV on average (95% of their mean), mostly binding too strongly, and changes between like cases by 0.30 eV (326%). The other methods' errors in the energies were 83% in rev-vdW-DF2, 78% in RPBE-D3, 101% in HSE06-D3 and 93% in ωB97M-V. All but one of those cases set a powder against the best site of a small patch of glass, which has deep hollows and strained Si. They leave out additions across a Si–O bond, by a rule made after the first results. On quartz, the one crystal, r²SCAN+rVV10's error was 5%. None of those adsorbates had F. In 76 adsorptions of molecules on silicon and, less often, its oxide and nitride, mostly weak ones, the mean differences from our values corrected to CCSD(T) were 8% (0.05 eV) for r²SCAN+rVV10, 10% for rev-vdW-DF2, 12% for ωB97M-V, 15% for RPBE-D3 and 17% for HSE06-D3. In 70 random cases, two searches that were at least as thorough as this one differed by over 0.05 eV in five (by up to 1.2 eV, or about 50%), and in a sixth only one of them found a minimum with the molecule whole. So a lower structure is missed in a few per cent or more. In 25 cases, 1.3 to 2 times the area moved the energy by 0.02 eV on average (1%), and 0.19 at most. In 27 cases on nine crystalline faces, a slab half as thick again moved it by 0.01 eV on average (1%) and 0.08 at most, but on rutile TiO₂(110) the thickness moved it by up to 0.3 eV (12%).", "adsorption_energy_eV": {"r²SCAN+rVV10": -0.54, "rev-vdW-DF2": -0.46, "RPBE-D3": -0.35, "HSE06-D3": -0.43, "ωB97M-V": -0.47, "r²SCAN+rVV10 in VASP": -0.54}, "agreement": "The 5 functionals agree on the sign. They span 0.19 eV, or 35% of r²SCAN+rVV10's value.", "log10_of_the_desorption_rate_per_s": {"about": "Only an estimate, which takes the binding energy for the barrier. Its prefactor of 1e16 per second is assumed, and could be off by two or three powers of ten. Each 0.1 eV of error in the energy is about another, and r²SCAN+rVV10 mostly binds too strongly, so the true rate is probably higher, and may lie outside the range. A reaction may come first.", "150 °C": {"r²SCAN+rVV10": 10, "range_over_the_functionals": [10, 12]}, "300 °C": {"r²SCAN+rVV10": 11, "range_over_the_functionals": [11, 13]}}, "in_r²SCAN+rVV10": {"geometry": {"about": "A bond here is a distance within 0.4 Å of the sum of two covalent radii, or 0.3 Å with H.", "binding": "No atom of it is within bonding distance of the surface. It accepts 2 hydrogen bonds.", "hydrogen_bonds_ang": [{"surface O–H···F": 1.73}, {"surface O–H···F": 1.77}], "height_of_its_lowest_O_over_the_outermost_O_ang": 1.1, "its_most_changed_bonds_free_and_adsorbed_ang": {"F–N": [[1.538, 1.716]], "N–O": [[1.127, 1.103]]}, "largest_move_in_the_slab_but_for_H_ang": {"O": 0.44}, "shortest_distance_to_its_periodic_images_ang": 10.74}, "parts_of_the_energy_eV": {"straining_the_slab": 0.24, "straining_the_adsorbate": 0.16, "joining_the_two_in_those_shapes": -0.94}, "rVV10's_term_within_the_whole_eV": -0.12, "bader_charges_e": {"net_on_the_adsorbate's_atoms": -0.01, "at_its_closest_bonds_before_and_after": {"surface H (which had bonds to 1 O)": [0.62, 0.65], "adsorbate F (which had bonds to 1 N)": [-0.39, -0.53]}}, "dipole_of_the_free_adsorbate_debye": 1.75, "shift_of_the_vacuum_level_on_adsorption_eV": -0.23, "vibrations": {"about": "Harmonic and unscaled. The slab is fixed. Modes against the surface are rough, and those under 100 cm⁻¹ aren't listed.", "free_per_cm": [1940, 781, 519], "adsorbed_per_cm": [2080, 641, 411, 210, 159, 128], "change_of_zero_point_energy_on_adsorption_eV": 0.04}, "structure": {"about": "In Å, from the slab's nearest atom, with z along the outward normal.", "cell_ang": [[12.857, 0.0, 0.0], [-2.052, 12.692, 0.0], [0.0, 0.0, 25.0]], "adsorbate": ["F 1.26 -0.80 0.88", "N 1.57 -2.46 1.19", "O 0.73 -3.06 0.81"], "nearest_atoms_of_the_slab": ["H 0.00 0.00 0.00", "H 2.54 0.18 0.13", "O 3.32 -2.86 -0.59", "O -0.53 0.46 -0.68", "O 3.23 0.78 -0.18", "H 4.21 -2.62 -0.30", "O -0.93 -4.02 -1.65", "O 0.21 -1.66 -2.14", "O 1.59 -3.82 -2.32", "Si 0.11 -3.21 -2.58", "Si -0.63 -0.27 -2.12", "Si 3.14 -3.45 -2.10"]}}, "orbital_levels_from_the_vacuum_eV": {"about": "A thin slab's edges differ from a thick crystal's, and may be those of either face. An empty level within 1.2 eV of the vacuum is left out.", "r²SCAN+rVV10": {"clean_slab_over_the_whole_zone": {"highest_filled": -8.31, "lowest_empty": -1.59}, "free_adsorbate": {"highest_filled": -8.61, "lowest_empty": -4.56}, "with_the_adsorbate_on_the_mesh": {"highest_filled": -7.89, "lowest_empty": -5.31, "shares_of_those_on_the_adsorbate": [0.0, 0.96]}}, "HSE06": {"clean_slab_over_the_whole_zone": {"highest_filled": -9.17, "lowest_empty": -1.4}, "free_adsorbate": {"highest_filled": -9.52, "lowest_empty": -3.9}, "with_the_adsorbate_on_the_mesh": {"highest_filled": -8.78, "lowest_empty": -4.67, "shares_of_those_on_the_adsorbate": [0.0, 0.97]}}}, "runs_below": "They are those on the slab with its adsorbate, and any that ran out of memory. The references' had like inputs, and are left out with their warnings. The first steps were stopped after six on purpose, which our DFT code can call a failure.", "run_times": ["search for poses with the learned potential PET-MAD-S 1.6.0 and D3 (115 atoms): 1,168 s on 16 vCPUs (AMD EPYC).", "r²SCAN+rVV10 first steps from several poses in our DFT code, 3 runs (115 atoms): 143 to 310 s each on 8 vCPUs (AMD EPYC).", "r²SCAN+rVV10 relaxation in our DFT code, 4 runs (115 atoms): 68 to 304 s each on 8 vCPUs (AMD EPYC, Intel Xeon).", "r²SCAN+rVV10 forces at displaced structures, for vibrations, in our DFT code (115 atoms): 666 s on 8 vCPUs (AMD EPYC).", "r²SCAN+rVV10 single point in our DFT code, 2 runs (115 atoms): 118 to 196 s each on 8 vCPUs (AMD EPYC).", "rev-vdW-DF2 and RPBE single points in our DFT code (115 atoms): 25 s on 8 vCPUs (AMD EPYC).", "HSE06 single point in our DFT code (115 atoms): 18 s on one H200.", "ωB97M-V single point in our DFT code (115 atoms): 20 s on one H200."]}